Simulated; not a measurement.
{"film": "amorphous In–Ga–Zn oxide (In:Ga:Zn = 5:1:3)", "defect": "one added H", "method": "Plane-wave PAW DFT in VASP 6.6.1, with the potentials In_d, Ga_d_GW, Zn, O and H, at 450 eV, in a periodic amorphous cell of about 72 metal atoms, made self-consistent at the one k-point (¼, ¼, ¼). Each run begins with a rough one in PBEsol, which in a charged cell gives a BRMIX warning, as it starts from neutral atoms. Every run is a single point at a structure that r²SCAN relaxed in our DFT code, in a cell that a learned potential had quenched. A defect's structure is a minimum from a search about one site. It needn't be the lowest there, nor its charge the stable one. The cell has one defect for about 100 O, and a uniform background cancels any charge. Its O are matched to the perfect film's by the least movement, which also names any vacant site, and a distance from the defect is from the nearest of that site and its H. The O K edge is the absorption of X-rays by one O's 1s electron, in the dipole approximation, as the mean of three polarisations. The cell is made self-consistent, without spin, with a whole 1s electron or half of one taken from that O and from the cell, in the meta-GGA r²SCAN or LAK. With that density held, the empty levels are found at four special k-points. A line's energy is its level, plus the cost in total energy of the whole hole in the same functional, plus one constant for each method, which puts crystalline ZnO's highest peak at 537.6 eV, the median of seven published spectra, which span 1.1 eV. Lines are Gaussians, 1 eV wide at half height, and there are no vibrations or excitations of a second electron. Everything is for 528 to 548 eV. The edge is where the cross-section first reaches 0.25 Mb, the mean energy is weighted by it, and a peak is a maximum that stands out by 3% of the highest. An initial-state shift is the depth of r²SCAN's 1s level with no hole, less the mean in the perfect cell. For that, the levels of the half of the atoms that lie furthest from the defect are aligned with the perfect cell's. The O is the hydroxyl's, or at a vacancy the one within 4 Å whose level the vacancy changes most, up or down. It's compared with the O at the same site of the perfect film. A film's spectrum would be the mean over all its O. The initial-state shifts aren't corrected for the charged defect's periodic images or background. In, Ga and Zn count as bonded to O within 2.65, 2.35 and 2.5 Å, and to H within 2.45, 2.2 and 2.25, and H to O within 1.3.", "film's_making": "The film is modelled by 6 cubic, periodic and stoichiometric cells of 168 atoms, with no surface and no hydrogen of their own. A learned potential cooled each from a melt, at 10 K/ps from 1,900 to 700 K, at no pressure. 2 more of this film's cells were dropped for beginning to crystallise. r²SCAN relaxed the cells to zero pressure, though a cube keeps a shear stress of about 1 GPa, and aged them: it put a vacancy (neutral, and +2) or a proton at each O, or a hydride beside each metal atom, relaxed, undid that and relaxed again, and kept any form that was over 0.04 eV lower with no O–O or metal–metal bond. A wider search can still find lower ones. A sputtered or ALD film isn't made so, and its structure may differ.", "known_errors": "At three sites in r²SCAN with a whole hole, a 3×3×3 mesh in place of the four k-points changed the cross-section by 1% on average, and moved the edge and peaks by at most 0.1 eV, though a faint peak can come or go. No larger cell was tried, and no second code has repeated a spectrum.", "lab_check": "Six measured peaks of crystalline β-Ga₂O₃, In₂O₃ and Mg(OH)₂ were compared with our nearest ones. On the scale that we had fixed beforehand, from the highest peaks of ZnO and MgO, r²SCAN's with a whole hole were 1.0 eV off on average, or 30% of the peaks' spacing, which misses our bar of 15%. That matched different peaks of MgO, so after seeing the spectra we set the scale here on ZnO alone. On it the miss is 0.5 eV (15%) with a whole hole in either functional, which is no fresh test. Half a hole does as well on the oxides, but gives no separate first peak in the hydroxide. The heights weren't checked, and we found no measured spectrum of a film like these or of a defect.", "series": "O K edges: added H atoms in amorphous In–Ga–Zn oxide (In:Ga:Zn = 5:1:3)", "cell": {"name": "cell 2, site 113, from a later search", "atoms_with_no_defect": "In40 Ga8 Zn24 O96", "side_Å": 12.97, "film's_density_g/cm³": 6.31}, "charge": "+1", "hydrogen_is": "a hydroxyl", "atoms_within_4_Å_of_the_defect_or_described_below,_by_their_numbers_in_this_cell,_xyz_in_Å": "H 168: 0.00 0.00 0.00; O 89: 0.43 -0.29 -0.85; O 160: 0.26 0.72 1.50; Ga 47: 1.77 -1.47 -0.01; In 14: 1.21 1.60 -1.55; O 113: -2.21 -1.50 0.82; O 125: 0.71 -2.49 1.07; Ga 45: -0.98 -2.65 0.27; In 7: -1.02 2.39 1.21; Zn 56: -0.93 -1.07 -2.59; Zn 59: 2.07 1.65 1.43; O 129: -0.29 2.95 -0.66; O 144: 2.90 -0.34 0.89; Ga 41: 0.00 0.18 3.20; O 72: -2.54 -0.05 -2.02; O 152: -0.91 -2.73 -1.54; O 108: -2.84 1.46 1.13; O 140: 2.47 2.66 -0.23; In 39: -3.67 -0.20 0.01; O 134: 2.91 0.55 -2.20; O 85: 2.38 -2.55 -1.36; O 131: 0.24 2.24 -3.20; O 147: 0.82 3.33 1.91", "about_this_form": ["The film doesn't go back once this defect is undone, so its changes include a lasting rearrangement."], "O": "atom 89", "is": "a hydroxyl's O", "neighbours_(and_how_many_O_each_metal_has)": "Ga at 1.97 Å (4 O), In at 2.16 Å (5 O), Zn at 2.35 Å (5 O); H at 0.994 Å", "from_the_defect_Å": 0.99, "in_the_perfect_film": "Ga at 1.93 Å (4 O), Zn at 2.09 Å (5 O), In at 2.15 Å (5 O), In at 2.18 Å (6 O)", "moved_from_there_Å": 0.27, "initial-state_shift_in_r²SCAN_eV": 1.07, "of_which_the_change_from_the_perfect_film_eV": 0.81, "absorption_in_the_perfect_film": {"cross-section_in_Mb_at_every_0.5_eV_from_528_eV": {"r²SCAN, whole hole": "0.00 0.00 0.00 0.00 0.00 0.01 0.03 0.08 0.18 0.35 0.58 0.79 0.97 1.01 0.89 0.82 0.85 0.90 0.86 0.81 0.81 0.81 0.83 0.88 0.80 0.62 0.47 0.37 0.34 0.32 0.30 0.30 0.29 0.28 0.27 0.28 0.26 0.24 0.23 0.25 0.28", "r²SCAN, half a hole": "0.00 0.00 0.00 0.00 0.01 0.03 0.07 0.13 0.23 0.37 0.54 0.72 0.83 0.86 0.90 0.89 0.96 1.04 1.04 1.02 0.97 0.95 1.06 1.17 1.06 0.84 0.64 0.54 0.48 0.45 0.43 0.40 0.36 0.34 0.34 0.31 0.28 0.25 0.26 0.29 0.32", "LAK, whole hole": "0.00 0.00 0.00 0.00 0.00 0.01 0.03 0.09 0.19 0.36 0.55 0.73 0.94 1.02 0.89 0.81 0.85 0.89 0.80 0.75 0.77 0.78 0.81 0.85 0.77 0.59 0.45 0.36 0.33 0.31 0.31 0.31 0.30 0.27 0.27 0.26 0.25 0.23 0.22 0.25 0.28"}, "peaks_in_eV_(and_Mb)": {"r²SCAN, whole hole": "534.3 (1.02), 536.5 (0.90), 539.5 (0.88)", "r²SCAN, half a hole": "536.7 (1.05), 539.5 (1.17)", "LAK, whole hole": "534.4 (1.03), 536.4 (0.89), 539.5 (0.85)"}, "edge_eV": {"r²SCAN, whole hole": 532.24, "r²SCAN, half a hole": 532.08, "LAK, whole hole": 532.19}, "mean_energy_eV": {"r²SCAN, whole hole": 538.29, "r²SCAN, half a hole": 538.6, "LAK, whole hole": 538.28}}, "absorption_with_the_defect": {"cross-section_in_Mb_at_every_0.5_eV_from_528_eV": {"r²SCAN, whole hole": "0.00 0.00 0.00 0.00 0.00 0.00 0.00 0.00 0.01 0.03 0.08 0.17 0.32 0.52 0.68 0.78 0.98 1.23 1.31 1.26 1.17 1.04 0.97 1.04 1.00 0.90 0.82 0.72 0.57 0.43 0.34 0.31 0.31 0.32 0.32 0.32 0.31 0.31 0.30 0.29 0.29", "r²SCAN, half a hole": "0.00 0.00 0.00 0.00 0.00 0.00 0.00 0.01 0.02 0.05 0.10 0.18 0.31 0.44 0.51 0.58 0.74 0.91 1.04 1.14 1.15 1.09 1.14 1.19 1.17 1.14 1.17 1.12 0.94 0.71 0.55 0.48 0.46 0.44 0.43 0.42 0.42 0.41 0.37 0.36 0.35", "LAK, whole hole": "0.00 0.00 0.00 0.00 0.00 0.00 0.00 0.00 0.01 0.03 0.07 0.16 0.29 0.47 0.63 0.76 1.01 1.32 1.38 1.24 1.10 0.96 0.89 0.99 0.99 0.88 0.80 0.71 0.58 0.44 0.35 0.31 0.31 0.32 0.32 0.31 0.30 0.30 0.30 0.29 0.28"}, "peaks_in_eV_(and_Mb)": {"r²SCAN, whole hole": "536.9 (1.31), 539.6 (1.05)", "r²SCAN, half a hole": "537.8 (1.16), 539.5 (1.19)", "LAK, whole hole": "536.8 (1.40), 539.7 (1.01)"}, "edge_eV": {"r²SCAN, whole hole": 533.79, "r²SCAN, half a hole": 533.79, "LAK, whole hole": 533.86}, "mean_energy_eV": {"r²SCAN, whole hole": 539.37, "r²SCAN, half a hole": 540.04, "LAK, whole hole": 539.38}}, "change_from_the_perfect_film_eV": {"edge": {"r²SCAN, whole hole": 1.55, "r²SCAN, half a hole": 1.72, "LAK, whole hole": 1.67}, "mean energy": {"r²SCAN, whole hole": 1.07, "r²SCAN, half a hole": 1.45, "LAK, whole hole": 1.1}}, "run_times": ["r²SCAN ground state, with core levels and field gradients, in VASP, 2 runs (168 to 169 atoms): 593 to 1,114 s each on 16 vCPUs (AMD EPYC, Intel Xeon).", "r²SCAN single point with a core hole, and its absorption at that density, in VASP, 2 runs (168 to 169 atoms): 2,826 to 2,845 s each on 16 vCPUs (AMD EPYC).", "r²SCAN single point with half a core hole, and its absorption at that density, in VASP, 2 runs (168 to 169 atoms): 1,668 to 1,761 s each on 16 vCPUs (AMD EPYC, Intel Xeon).", "LAK single point with a core hole, and its absorption at that density, in VASP, 2 runs (168 to 169 atoms): 2,143 to 2,194 s each on 16 vCPUs (Intel Xeon).", "LAK ground state, with core levels and field gradients, in VASP, 2 runs (168 to 169 atoms): 775 to 1,091 s each on 16 vCPUs (AMD EPYC)."]}